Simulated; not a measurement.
{"material": "amorphous Si₇₂Ca₁₇Y₁₁ oxynitride with 33% N", "nominal_atomic_percent": {"Ca": 6.74, "N": 19.92, "O": 40.45, "Si": 28.53, "Y": 4.36}, "how_its_cells_were_made": "The learned potential PET-MAD-S 1.6 cooled 6 melts of about 100 atoms (starting temperature 3900 to 4400 K) at 86 to 96 K/ps, with its pressure corrected to DFT's, to 45% of their starting temperature, and then to 300 K in a few ps. VASP, in r²SCAN+rVV10 without spin, then relaxed each glass's atoms and volume at 0 K. Springs kept the hot anions from pairing. So fast a quench leaves more disorder than a real glass has, and the composition may really crystallise or unmix.", "cell": "Number 4 of 5. One cell's values scatter about the glass's.", "atoms_in_the_cell": {"Ca": 6, "N": 19, "O": 39, "Si": 27, "Y": 5}, "structure": {"method": "A learned potential's quench, last relaxed in r²SCAN+rVV10 by our DFT code.", "cubic_cell_side_angstrom": 10.763, "positions_angstrom": {"Ca": [[4.72, 3.81, 6.2], [7.78, 6.57, 3.99], [0.12, 7.86, 3.79], [6.57, 3.52, 0.44], [10.4, 9.64, 0.4], [3.68, 5.38, 9.13]], "N": [[7.06, 3.44, 7.11], [2.42, 2.76, 10.22], [0.45, 4.77, 6.31], [6.72, 0.11, 8.91], [4.93, 6.34, 5.3], [5.32, 3.58, 9.33], [1.25, 4.0, 3.45], [7.39, 8.19, 2.22], [7.98, 10.22, 0.78], [1.93, 5.15, 0.79], [10.65, 0.84, 9.77], [8.19, 2.03, 10.21], [0.65, 9.12, 9.03], [1.76, 7.07, 7.66], [5.34, 8.43, 7.42], [6.22, 8.44, 10.12], [1.95, 6.25, 4.91], [0.57, 1.2, 4.15], [4.42, 9.28, 1.33]], "O": [[9.16, 8.43, 5.43], [1.98, 0.17, 7.8], [7.65, 4.92, 9.55], [3.39, 0.83, 0.84], [7.41, 6.85, 6.33], [8.77, 7.84, 10.6], [7.96, 8.94, 7.81], [3.9, 1.91, 7.23], [9.7, 9.67, 2.85], [1.13, 4.48, 8.8], [0.46, 6.73, 10.06], [9.91, 2.97, 8.3], [3.08, 4.84, 7.04], [6.17, 2.13, 4.9], [3.61, 7.55, 9.92], [5.68, 5.69, 7.81], [8.58, 1.78, 5.64], [1.07, 1.94, 1.68], [10.48, 3.61, 10.74], [9.65, 2.84, 2.86], [3.61, 5.5, 3.0], [10.59, 6.7, 1.71], [8.02, 4.8, 1.87], [9.78, 7.12, 7.79], [7.53, 0.05, 3.61], [3.54, 8.01, 3.62], [5.83, 1.0, 0.48], [0.96, 9.55, 5.02], [2.39, 10.19, 2.9], [7.11, 2.45, 2.53], [1.31, 2.4, 6.89], [7.83, 4.09, 4.43], [1.98, 8.0, 1.43], [3.36, 3.15, 1.99], [10.09, 0.11, 7.22], [2.86, 0.61, 5.33], [4.11, 10.02, 9.53], [5.09, 0.71, 2.94], [9.99, 5.83, 4.17]], "Si": [[6.53, 4.38, 8.47], [8.26, 3.6, 2.91], [7.29, 0.59, 10.46], [2.5, 1.33, 6.75], [4.56, 8.73, 10.44], [0.46, 2.47, 3.11], [3.1, 8.84, 2.33], [7.49, 2.97, 5.6], [9.84, 2.29, 9.92], [0.47, 3.62, 7.53], [6.48, 9.18, 8.5], [1.72, 0.01, 4.3], [5.75, 6.93, 6.67], [3.58, 6.53, 4.32], [0.38, 10.67, 8.45], [2.51, 2.14, 1.0], [2.52, 4.5, 2.36], [1.15, 6.7, 0.81], [6.46, 1.3, 3.52], [1.31, 3.98, 10.34], [4.74, 0.19, 1.44], [8.65, 7.83, 6.84], [1.87, 5.8, 6.6], [8.12, 9.71, 2.46], [0.43, 7.55, 8.55], [0.58, 5.11, 4.62], [7.47, 8.5, 0.52]], "Y": [[9.71, 10.65, 5.02], [8.29, 1.34, 7.82], [9.14, 5.79, 0.12], [3.06, 8.86, 7.98], [4.32, 1.6, 9.31]]}}, "density": {"method": "The volume that VASP's r²SCAN+rVV10 gave after the learned potential's quench.", "known_error": "It was 4% from the measured density (root mean square) in 45 oxide glasses and dense films.", "g_per_cm3": 3.11}, "thermal_conductivity": {"method": "Calculated by the harmonic theory of Allen and Feldman, in r²SCAN+rVV10 without spin, by our plane-wave PAW DFT code. That relaxed the cell's atoms again at its volume, to 0.003 eV/Å, and found its force constants by perturbation theory, at 500 eV and Γ. They were interpolated to 4×4×4 wavevectors, with the long-ranged forces of the Born charges. A mode's diffusivity sums its couplings to the others by the heat flux, and we gave that sum's delta function a Gaussian's standard deviation of 1.5 meV, which is four spacings of the lower half of the modes. The modes have Bose–Einstein statistics, and the structure is frozen at every temperature. Anharmonicity, the long free paths of sound waves, any electrons' heat and a film's interfaces are left out.", "known_error": "It usually reads low, and it failed its check on films. For about 55 bulk oxide glasses at room temperature, it gave a median 0.8 of the measured value, and 0.65 to 1.1 for eight in ten. About a quarter of those were measured as diffusivities, which we multiplied by our own heat capacities. For 19 oxide and nitride films the median was 0.8 too, but that range was 0.5 to 1.6, and it predicted the changes between one laboratory's films no better than assuming none. In–Zn and In–Ga–Zn oxides read 0.45 to 0.75, and no oxide of Hf or Zr could be checked. Other temperatures are nearly unchecked, and the cold values can be much lower still, as Si₃N₄'s was at 100 K.", "at_300_k_w_per_m_k": 0.847, "along_x_y_and_z_at_300_k_w_per_m_k": [0.729, 0.876, 0.936], "by_temperature_w_per_m_k": {"100 K": 0.388, "150 K": 0.561, "200 K": 0.686, "250 K": 0.778, "300 K": 0.847, "400 K": 0.941, "500 K": 0.999, "600 K": 1.04}}, "dielectric_response": {"method": "Perturbation theory in r²SCAN+rVV10 by our DFT code, on a shifted 2×2×2 mesh, with the ions' part from the harmonic modes at Γ. One soft mode can dominate that part in a cell.", "known_error": "These weren't themselves checked against measurements. In 356 oxide cells both constants were a median 2% above those of a method in VASP, whose static constant erred by about 25% against measured oxides. That one was 1.6 to 1.8 times too high for five of nine films with much La or Zr, and only 0.4 to 0.6 of the four highest measured constants, those of Nb₂O₅, SrTa₂O₆, LaLuO₃ and a bismuth borate.", "electronic_dielectric_constant": 3.14, "static_dielectric_constant": 8.18, "mean_born_charges_e": {"Ca": 2.38, "N": -2.26, "O": -1.93, "Si": 3.18, "Y": 3.59}}, "notes_on_the_results": {"remarks": ["One melt gave no relaxation. The relaxation stalled."]}, "run_times": ["r²SCAN+rVV10 relaxation, perturbation theory with a field and Allen–Feldman sums in our DFT code (96 atoms): 410 s on 16 vCPUs (AMD EPYC)."]}